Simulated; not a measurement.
{"formula": "Nd6TcO12", "space_group": "R-3", "property": "effective masses", "method": {"name": "r²SCAN without spin–orbit coupling or phonons, as the bare bands' conductivity masses, averaged over each edge's carriers at 300 K", "program": "Our DFT code and BoltzTraP2 26.3.1"}, "notes": ["A carrier's mass is the harmonic mean over directions.", "The distance to the next band is the least at one k-point, among the states within 0.1 eV of the edge.", "A density-of-states mass is that of one band with both spins which would hold as many carriers.", "Real 4f levels, which are left out, can lie within the gap, and then take the place of a band edge.", "The moments are held in their order, which a real crystal may have lost at 300 K. Another order, even of nearly the same energy, can halve or double a heavy mass.", "Coordinates of k are in the reciprocal axes of the conventional cell.", "The remaining notes are on the crystal's structure and ground state.", "Nd is calculated as trivalent, with its 4f electrons held in the core, so their moment and levels are left out. Its PAW file is pslibrary's, regenerated with an added f projector that was set by agreement with VASP.", "r²SCAN can choose the wrong magnetic order, or give one to a crystal that really has none."], "caution": "Some of these results are doubtful; see the notes after them.", "structure": {"cell": {"a": 10.127, "c": 9.722}, "sites": [["Nd", "18f", 0.0471, 0.2574, 0.6457], ["Tc", "3a", 0, 0, 0], ["O", "18f", 0.0375, 0.2263, 0.4035], ["O", "18f", 0.0408, 0.1789, 0.8932]], "relaxed_in": "r²SCAN", "starting_structure": "a calculated one from the Alexandria database"}, "values": {"electron_mass_mₑ": 7.6, "electron_masses_by_direction_mₑ": {"in the ab plane": 9.0, "along c": 5.7}, "electron_density_of_states_mass_mₑ": 6.9, "effective_density_of_conduction_states_at_300_K_per_cm3": 4.5e+20, "conduction_bottom_at": "zone-boundary point k = (0.5, 0, 0.5)", "distance_to_the_next_conduction_band_of_its_spin_eV": 0.0, "distance_to_the_conduction_bottom_of_the_other_spin_eV": 0.4, "hole_mass_mₑ": 10, "hole_masses_by_direction_mₑ": {"in the ab plane": 36, "along c": 4.2}, "hole_density_of_states_mass_mₑ": 12, "effective_density_of_valence_states_at_300_K_per_cm3": 1.1e+21, "valence_top_at": "near k = (0, 0, 0.29)", "distance_to_the_next_valence_band_of_its_spin_eV": 0.97, "distance_to_the_valence_top_of_the_other_spin_eV": 1.03}, "ground_state": {"method": "r²SCAN", "program": "our DFT code", "energy_above_hull_meV_per_atom": 0, "magnetic_order_without_4f_moments": "ferromagnetic", "kind_of_order_is_decided_in_this_method": false}, "notes_on_the_results": {"notes": ["The valence band comes within 0.02 eV of its top at the zone-boundary point k = (0.5, 0, 0.5) too.", "The gap of these bands, 0.36 eV, is well under HSE06's, 1.63, but HSE06 can overstate the gaps of such compounds, so either may be the nearer.", "The real crystal may be a metal, without these band edges.", "The remaining notes are on the crystal's structure and ground state.", "The magnetic order is undecided, since the lowest states are too close to rank with confidence.", "Without a U, the gap in r²SCAN of a compound with moments on an open d shell can be several times too narrow."], "on_the_method": {"known_error": "We have no test on magnets or on bands as narrow as its electrons' and holes', whose masses depend strongly on the functional, and whose real carriers often hop as small polarons."}}, "run_times": {"this_property": ["Our DFT code, r²SCAN single point with band energies, 6 runs (19 atoms, 160 k-points, spin-polarised): from 17 s (bands at 1 k-point) to 71 s (bands at 320 k-points) on 16 vCPUs (Intel Xeon), summing to 4.7 min.", "BoltzTraP2, band interpolation and Boltzmann transport (19 atoms, 5 bands, 257 irreducible k-points): 6 s on 4 vCPUs (AMD EPYC).", "Together these used 75 vCPU-minutes."]}}